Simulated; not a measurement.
{"formula": "NH6AsO4", "space_group": "I-42d", "property": "relaxed structure and ground state", "method": {"name": "rVV10", "program": "VASP 6.6.1", "in_general": "The crystal is relaxed with density functional theory in VASP, a plane-wave PAW code, using rVV10, a nonlocal van der Waals functional, with spin. DFT starts from a learned potential's guess (PET-MAD or PET-OMat) where that lies near the starting structure, and from the starting structure too where the guess goes far. A few collinear magnetic orders are tried wherever a moment survives, and the relaxation keeps the starting symmetry unless such an order lowers it. All this is at 0 K, for perfectly ordered crystals, without zero-point energy, spin–orbit coupling or a Hubbard U. VASP gives the energies, forces and stresses, and our own optimiser moves the atoms and the cell, with the stress corrected for the finite cutoff.", "caveats": ["In the real crystal, the H of each of the shortest hydrogen bonds lies in one of two places at random. Here it lies midway between them."]}, "values": {"volume_Å3_per_atom": 9.42, "density_g_per_cm3": 2.33, "formation_energy_eV_per_atom": -0.903, "band_gap_eV": 3.92, "least_direct_gap_eV": 3.99, "magnetic_order": "none"}, "structure": {"cell": {"a": 7.653, "c": 7.723}, "sites": [["N", "4a", 0, 0, 0], ["H", "8d", 0.3421, 0.25, 0.125], ["H", "16e", 0.0186, 0.6106, 0.3257], ["As", "4b", 0, 0, 0.5], ["O", "16e", 0.091, 0.6631, 0.8754]], "relaxed_in": "rVV10", "starting_structure": "a calculated one from the Materials Project", "before_relaxation": {"space_group": "I-42d", "cell": {"a": 7.633, "c": 8.01}, "sites": [["N", "4a", 0, 0, 0], ["H", "8d", 0.3428, 0.25, 0.125], ["H", "16e", 0.0155, 0.6114, 0.323], ["As", "4b", 0, 0, 0.5], ["O", "16e", 0.0913, 0.6644, 0.8693]]}}, "notes_on_the_results": {"notes": ["Relaxed NH₆AsO₄: space group I-42d, 24 atoms in the primitive cell, 9.42 Å³ per atom, 2.33 g/cm³", "Neighbours: N has 4 H at 1.04 Å. H1 has 2 O at 1.22 Å (176° apart). H2 has 1 N at 1.04 Å, and faces 1 O at 1.86 Å (N–H···O 156°). As has 4 O at 1.73 Å [AsO₄ tetrahedron]. O has 1 H at 1.22 Å and 1 As at 1.73 Å.", "Formation energy: −0.903 eV per atom, from N₂ molecules, H₂ molecules, grey As (space group R-3m) and O₂ molecules.", "Magnetism: no moments survive from a start with parallel spins.", "Band gap (rVV10): 3.92 eV, indirect, from a point near k = (0.41, 0.41, 0.01) to Γ. The least direct gap is 3.99 eV, at Γ. Here k is in the reciprocal axes of the conventional cell."]}, "run_times": {"this_calculation": ["VASP, rVV10 single point (24 atoms, 3×3×3 k-mesh, spin-polarised, light settings): 23 s on 32 vCPUs (AMD EPYC).", "The learned potential PET-OMat, finite-difference Hessian to precondition DFT's relaxation, 2 runs (24 atoms): 9 to 14 s each on 4 vCPUs (Intel Xeon).", "VASP, rVV10 relaxation, 2 runs (24 atoms): 1.9 min (3×3×3 k-mesh, 5 steps) and 2.2 min (5×5×5 k-mesh, 3 steps) on 32 vCPUs (Intel Xeon).", "VASP, rVV10 single point with band energies (24 atoms, 45 k-points, bands at 51 k-points): 67 s on 32 vCPUs (Intel Xeon).", "Together these used 3.0 vCPU-hours."]}}